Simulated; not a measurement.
{"formula": "C4H10CuN2O4", "space_group": "C2/m", "property": "Bader charges", "method": {"name": "r²SCAN+rVV10, with Bader's analysis of the density", "program": "our DFT code", "known_error": "In our tests on over 100 crystals, our DFT code's and VASP's mean charges of an element differed by 0.01 e in the median, and by about 0.3 e at most, in perchlorates, where our DFT code's match a calculation with all the electrons."}, "notes": ["Sites are numbered by element in the order of the structure's list, and are given only where an element's atoms differ by 0.05 e or more.", "A Bader charge is not an oxidation state: in a salt it's usually smaller, and in an alloy it also counts how the atoms share the space.", "Our own script averages the atoms' charges, and gives any maximum of the density on a bond between two like atoms of a non-metal or metalloid to those atoms.", "The remaining notes are on the crystal's structure and ground state.", "r²SCAN binds monovalent Cu in oxides too weakly against divalent Cu and the metal, by about 0.1 eV for each Cu atom in our test against measurement. So it makes Cu₂O unstable against CuO and Cu, though the real one is stable.", "Without a U, the gap in r²SCAN+rVV10 of a compound with moments on an open d shell can be several times too narrow.", "r²SCAN+rVV10 can choose the wrong magnetic order, or give one to a crystal that really has none."], "values": {"mean_charges_e": {"N": -1.16, "H": 0.28, "Cu": 1.16, "C": 0.85, "O": -1.26}, "charges_of_unlike_sites_e": {"H1": 0.04, "H2": 0.04, "H3": 0.44, "H4": 0.44, "H5": 0.44, "C1": -0.01, "C2": 1.68, "C3": 1.7, "C4": 0.01}, "mean_basin_volumes_Å3": {"N": 14.1, "H": 4.2, "Cu": 10.5, "C": 6.5, "O": 16.1}}, "structure": {"cell": {"a": 13.462, "b": 7.116, "c": 8.652, "beta": 124.09}, "sites": [["N", "8j", 0.1667, 0.2236, 0.1714], ["H", "8j", 0.0853, 0.3785, 0.6728], ["H", "8j", 0.109, 0.1207, 0.5517], ["H", "8j", 0.0884, 0.1721, 0.1467], ["H", "8j", 0.1813, 0.1582, 0.0809], ["H", "8j", 0.2311, 0.1774, 0.3026], ["Cu", "4i", 0.341, 0, 0.8554], ["C", "4i", 0.067, 0, 0.5719], ["C", "4i", 0.1002, 0, 0.7709], ["C", "4i", 0.4352, 0, 0.6519], ["C", "4i", 0.473, 0, 0.3962], ["O", "4i", 0.0208, 0, 0.8023], ["O", "4i", 0.2129, 0, 0.9034], ["O", "4i", 0.3256, 0, 0.5277], ["O", "4i", 0.478, 0, 0.8264]], "relaxed_in": "r²SCAN+rVV10", "starting_structure": "a measured one from the Crystallography Open Database"}, "ground_state": {"method": "r²SCAN+rVV10", "program": "our DFT code", "energy_above_hull_meV_per_atom": 97, "magnetic_order": "antiferromagnetic"}, "notes_on_the_results": {"notes": ["The remaining notes are on the crystal's structure and ground state.", "Its volume ends 6% smaller than in the measured structure from which it began. The calculation leaves out thermal and zero-point expansion."]}, "run_times": {"this_property": ["Our DFT code, r²SCAN+rVV10 single point with Bader charges (84 atoms, 64 k-points, spin-polarised): 2.1 min on 16 vCPUs (AMD EPYC)."]}}